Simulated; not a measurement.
{"formula": "La2ZnMnO6", "space_group": "R-3", "property": "effective masses", "method": {"name": "r²SCAN+U without spin–orbit coupling or phonons, as the bare bands' conductivity masses, averaged over each edge's carriers at 300 K", "program": "The DFT code and BoltzTraP2 26.3.1", "known_error": "We have no test on magnets, whose masses depend strongly on the functional and the U."}, "notes": ["A carrier's mass is the harmonic mean over directions.", "The distance to the next band is the least at one k-point, among the states within 0.1 eV of the edge.", "The moments are held in their order, which a real crystal may have lost at 300 K. Another order, even of nearly the same energy, can halve or double a heavy mass.", "These masses can depend strongly on the U, and with the same U two codes differed by a quarter in one of our tests. Real carriers in such a crystal may hop as small polarons, which are left out.", "The remaining notes are on the crystal's structure and ground state.", "In our tests on oxides, the gap in r²SCAN with a U missed measured ones by 0.5 eV on average, and was about as often too wide as too narrow.", "r²SCAN+U can choose the wrong magnetic order, or give one to a crystal that really has none."], "structure": {"cell": {"a": 5.551, "c": 13.277}, "sites": [["La", "6c", 0, 0, 0.2505], ["Zn", "3a", 0, 0, 0], ["Mn", "3b", 0, 0, 0.5], ["O", "18f", 0.016, 0.4437, 0.2479]], "relaxed_in": "r²SCAN+U (U = 1.7 eV on Mn)", "starting_structure": "a calculated one from the Materials Project"}, "values": {"electron_mass_mₑ": 1.4, "electron_masses_by_direction_mₑ": {"in the ab plane": 1.2, "along c": 2.3}, "electron_density_of_states_mass_mₑ": 2.9, "effective_density_of_conduction_states_at_300_K_per_cm3": 1.2e+20, "distance_to_the_next_conduction_band_of_its_spin_eV": 0.5, "hole_mass_mₑ": 1.5, "hole_masses_by_direction_mₑ": {"in the ab plane": 1.6, "along c": 1.2}, "hole_density_of_states_mass_mₑ": 7.7, "effective_density_of_valence_states_at_300_K_per_cm3": 5.3e+20, "distance_to_the_next_valence_band_of_its_spin_eV": 0.01}, "ground_state": {"method": "r²SCAN+U", "program": "dft", "energy_above_hull_meV_per_atom": 0, "magnetic_order": "antiferromagnetic"}, "notes_on_the_results": {"notes": ["The magnetic cell is twice as large as the crystal's primitive cell. That folds the bands, so the next band can be the same one, brought from another wavevector."]}, "run_times": {"this_property": ["r²SCAN+U single point with band energies, 7 runs (20 atoms, 200 k-points, spin-polarised): from 25 s (bands at 14 k-points) to 1.7 min (bands at 320 k-points) on 16 vCPUs (Intel Xeon), summing to 7.6 min.", "BoltzTraP2, band interpolation and Boltzmann transport (20 atoms, 14 bands, 578 irreducible k-points): 32 s on 4 vCPUs (AMD EPYC).", "Together these used 2.1 vCPU-hours."]}}